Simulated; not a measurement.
{"material": "amorphous Hf₄₀Si₃₂Al₂₈ oxide", "family": "amorphous high-κ oxides", "design": {"base": "Hf", "second": "Al", "second_percent": 28, "third": "Si", "third_percent": 32, "fourth": null, "fourth_percent": 0, "nitrogen": 0}, "nominal_atomic_percent": {"Al": 9.79, "Hf": 13.99, "O": 65.03, "Si": 11.19}, "method": "One cell of this glass, which learned potentials quenched from the melt and DFT then relaxed. One cell's values scatter about the glass's. Springs kept the hot anions from pairing. So fast a quench leaves more disorder than a real glass has, and the composition may really crystallise or unmix. VASP then calculated the cells in r²SCAN+rVV10 at one k-point, without spin. A cell counts as relaxed if no force is over 0.15 eV/Å. A learned potential proposes how the ions follow a strain or a field, and directions in which it slides are pinned. That can leave one cell's modulus a fifth too high. The moduli are Voigt's averages, an upper bound. Neighbours are counted within 1.32 times the cation's usual distance to its three nearest anions, and their means are over the cations. The mean bond length averages each kind of bond's median. The formation energy is from the elements' crystals and molecules, whose runs had their own cutoff and k-meshes, with no correction. The electrons' responses are plain r²SCAN's. The spectrum is of independent electrons on a finer mesh, with the empty bands raised by HSE06's shift. Tauc's line is fitted where α is 30,000 to 200,000 per cm, and no gap is given where it ends well below the cells' lowest transitions. The index is at 633 nm, from ε∞ in a finite field, with that spectrum's dispersion.", "check_against_measurements": {"summary": "Against measurements on dense films and bulk glasses of oxides and oxynitrides, this method's mean error, and its root-mean-square error in a change, were: density 1% low and 5% (45 cases); Young's modulus 18% low and 21% (29 cases); index 1% high and 3% (34 cases); dielectric constant κ 3% low and 37% (76 cases); Tauc gap 13% low and 23% (31 cases, and 1 with no value). Over amorphous materials of all sorts, they were 1% high and 2% for 50 bond lengths, and 1% high and 13% for 53 coordination numbers. No formation energy or thermal conductivity was compared.", "properties": {"density": {"bar": "met", "least_change_taken_as_resolved": "12%"}, "Young's modulus": {"bar": "missed, with an error in a change of 21% (23% among films), against a bar of 11% and 64% for predicting no change", "least_change_taken_as_resolved": "26%"}, "refractive index": {"bar": "missed, with an error in a change of 4.1% among films, against a bar of 3.5% and 19% for predicting no change", "least_change_taken_as_resolved": "7%"}, "dielectric constant κ": {"bar": "missed, with an error in a change of 37% (45% among films), against a bar of 15% and 90% for predicting no change", "least_change_taken_as_resolved": "57%"}, "Tauc gap": {"bar": "missed, with an error in a change of 23%, against a bar of 9% and 39% for predicting no change", "least_change_taken_as_resolved": "26%"}, "mean bond length": {"bar": "missed, with an error in a change of 2.7% among films, against a bar of 2% and 22% for predicting no change", "least_change_taken_as_resolved": "4%"}, "mean coordination number": {"bar": "missed, with an error in a change of 13% (15% among films), against a bar of 10% and 69% for predicting no change", "least_change_taken_as_resolved": "17%"}}}, "atoms_in_the_cell": {"Al": 10, "Hf": 14, "O": 65, "Si": 11}, "density_g_per_cm3": 5.753, "mean_coordination": 5.114, "mean_bond_length_angstrom": 1.914, "formation_energy_ev_per_atom": -3.297, "static_dielectric_constant": 10.795, "refractive_index": 1.824, "tauc_gap_ev": 5.551, "electronic_dielectric_constant": 3.256, "hse06_gap_between_levels_at_gamma_ev": 5.315, "failures": ["It gave no elastic constants. They came out unstable, which this method's noise can cause."], "structure_from_the_learned_potential": {"cubic_cell_side_angstrom": 10.606, "positions_angstrom": {"Al": [[0.359, 7.294, 2.31], [5.481, 2.781, 9.175], [7.235, 4.046, 0.762], [1.715, 7.967, 8.318], [10.311, 1.297, 4.188], [1.846, 0.643, 6.151], [3.925, 6.341, 10.044], [6.045, 3.104, 3.16], [1.888, 3.636, 4.83], [6.617, 9.726, 5.835]], "Hf": [[0.632, 5.758, 10.295], [2.729, 4.457, 1.753], [5.051, 10.135, 10.474], [0.55, 0.217, 1.494], [10.265, 5.588, 6.928], [7.081, 6.244, 9.345], [7.253, 7.75, 3.786], [8.413, 8.305, 0.769], [4.964, 2.146, 5.923], [10.178, 8.894, 4.826], [2.188, 1.523, 9.555], [2.599, 4.279, 7.857], [9.87, 2.897, 9.368], [7.698, 0.972, 0.725]], "O": [[4.227, 5.964, 1.223], [5.843, 9.472, 4.193], [0.243, 8.768, 8.724], [4.871, 0.377, 2.015], [6.734, 2.488, 1.653], [10.171, 7.23, 0.595], [0.387, 7.321, 4.067], [3.034, 4.927, 3.947], [4.498, 5.748, 6.083], [8.839, 2.023, 7.921], [2.401, 7.61, 9.99], [4.187, 10.205, 8.711], [9.355, 4.646, 2.884], [1.189, 3.763, 3.101], [9.67, 4.98, 8.763], [1.845, 10.198, 10.493], [9.326, 10.103, 0.757], [7.692, 5.99, 4.412], [1.321, 4.662, 6.205], [6.85, 5.801, 7.401], [4.274, 5.435, 8.421], [6.29, 1.322, 9.795], [2.298, 0.787, 2.382], [8.39, 7.866, 9.157], [6.3, 4.781, 2.183], [5.274, 3.869, 4.637], [0.002, 4.073, 0.669], [7.941, 5.72, 0.405], [1.31, 6.209, 8.198], [0.235, 1.476, 10.399], [6.943, 9.656, 0.174], [4.202, 2.94, 2.418], [10.442, 10.323, 3.4], [3.941, 8.83, 0.911], [5.715, 3.466, 7.329], [5.474, 7.202, 9.821], [2.907, 8.505, 7.232], [1.621, 0.957, 7.813], [1.413, 6.019, 1.662], [8.06, 8.894, 5.24], [2.379, 2.742, 0.848], [10.058, 2.027, 2.503], [3.898, 1.179, 0.122], [7.597, 3.239, 4.106], [6.521, 7.509, 1.848], [1.192, 1.912, 4.995], [8.918, 8.051, 2.738], [9.38, 4.472, 5.596], [1.318, 8.746, 1.766], [9.215, 0.952, 5.482], [8.727, 9.991, 7.579], [1.181, 3.375, 8.831], [5.139, 6.49, 3.666], [7.414, 0.125, 2.584], [6.815, 0.783, 6.497], [0.943, 9.813, 5.786], [6.187, 4.231, 9.897], [2.594, 5.076, 10.214], [8.441, 2.837, 0.092], [3.213, 3.103, 6.08], [5.631, 1.474, 4.142], [9.71, 7.559, 6.787], [5.486, 8.926, 6.82], [3.748, 2.74, 8.719], [3.749, 0.337, 6.208]], "Si": [[5.567, 6.212, 2.078], [4.082, 9.587, 7.228], [2.399, 8.825, 0.549], [3.511, 1.613, 1.678], [9.41, 8.598, 8.07], [10.417, 3.617, 2.237], [8.458, 0.873, 6.885], [4.468, 5.271, 4.56], [8.45, 4.554, 4.276], [5.941, 0.169, 3.198], [5.425, 5.13, 7.268]]}}, "structure_relaxed_by_dft": {"cubic_cell_side_angstrom": 10.593, "positions_angstrom": {"Al": [[0.356, 7.285, 2.314], [5.48, 2.771, 9.163], [7.237, 4.035, 0.773], [1.708, 7.957, 8.304], [10.278, 1.292, 4.183], [1.836, 0.651, 6.129], [3.928, 6.327, 10.027], [6.023, 3.103, 3.155], [1.881, 3.634, 4.817], [6.599, 9.712, 5.835]], "Hf": [[0.631, 5.771, 10.276], [2.716, 4.453, 1.739], [5.061, 10.122, 10.452], [0.556, 0.221, 1.501], [10.253, 5.588, 6.911], [7.098, 6.218, 9.337], [7.232, 7.738, 3.793], [8.4, 8.296, 0.79], [4.96, 2.146, 5.916], [10.16, 8.875, 4.819], [2.192, 1.508, 9.535], [2.595, 4.268, 7.844], [9.868, 2.904, 9.36], [7.709, 0.971, 0.738]], "O": [[4.229, 5.95, 1.213], [5.822, 9.454, 4.196], [0.242, 8.76, 8.723], [4.881, 0.371, 1.99], [6.723, 2.477, 1.657], [10.158, 7.23, 0.601], [0.409, 7.304, 4.075], [3.027, 4.924, 3.93], [4.491, 5.751, 6.078], [8.814, 2.033, 7.925], [2.397, 7.596, 9.977], [4.145, 10.189, 8.702], [9.327, 4.638, 2.877], [1.183, 3.763, 3.091], [9.647, 4.99, 8.754], [1.852, 10.186, 10.481], [9.325, 10.089, 0.777], [7.674, 5.977, 4.423], [1.326, 4.664, 6.194], [6.858, 5.796, 7.388], [4.273, 5.422, 8.413], [6.294, 1.311, 9.781], [2.31, 0.787, 2.385], [8.38, 7.859, 9.158], [6.294, 4.773, 2.182], [5.261, 3.87, 4.636], [0.022, 4.074, 0.663], [7.942, 5.712, 0.426], [1.304, 6.2, 8.185], [0.236, 1.473, 10.386], [6.953, 9.649, 0.175], [4.21, 2.946, 2.401], [10.424, 10.309, 3.394], [3.947, 8.812, 0.908], [5.718, 3.464, 7.317], [5.483, 7.185, 9.808], [2.893, 8.479, 7.205], [1.608, 0.979, 7.784], [1.417, 6.024, 1.65], [8.042, 8.883, 5.239], [2.377, 2.732, 0.833], [10.035, 2.023, 2.498], [3.909, 1.182, 0.105], [7.571, 3.223, 4.111], [6.524, 7.512, 1.847], [1.173, 1.916, 4.978], [8.921, 8.034, 2.762], [9.381, 4.453, 5.584], [1.314, 8.736, 1.765], [9.192, 0.954, 5.481], [8.701, 9.986, 7.58], [1.18, 3.373, 8.82], [5.137, 6.492, 3.656], [7.413, 0.105, 2.596], [6.789, 0.789, 6.495], [0.934, 9.805, 5.78], [6.195, 4.217, 9.884], [2.593, 5.066, 10.194], [8.448, 2.84, 0.112], [3.204, 3.089, 6.059], [5.602, 1.472, 4.126], [9.689, 7.558, 6.783], [5.475, 8.913, 6.828], [3.752, 2.729, 8.69], [3.736, 0.333, 6.194]], "Si": [[5.569, 6.212, 2.065], [4.06, 9.573, 7.211], [2.403, 8.811, 0.554], [3.518, 1.615, 1.665], [9.391, 8.596, 8.07], [10.396, 3.615, 2.225], [8.436, 0.883, 6.886], [4.457, 5.277, 4.552], [8.431, 4.538, 4.279], [5.929, 0.161, 3.196], [5.428, 5.127, 7.255]]}}, "run_times": ["melt and quench on the learned potential PET-MAD-S 1.6 (with VASP's single points, to correct its pressure), 6 runs (100 to 103 atoms): 4,549 to 9,220 s each on 4 vCPUs (AMD EPYC, Intel Xeon).", "r²SCAN+rVV10 relaxation in VASP, 6 runs (100 to 103 atoms): 298 to 1,050 s each on 16 vCPUs (AMD EPYC).", "r²SCAN response to a field in VASP, 4 runs (100 to 103 atoms): 783 to 1,517 s each on 16 vCPUs (AMD EPYC, Intel Xeon).", "r²SCAN+rVV10 force constants in VASP, 4 runs (100 to 103 atoms): 601 to 991 s each on 16 vCPUs (AMD EPYC, Intel Xeon).", "r²SCAN+rVV10 elastic constants in VASP, with no result, 2 runs: 700 to 902 s each on 16 vCPUs (AMD EPYC).", "HSE06 levels in VASP, 4 runs (100 to 103 atoms): 121 to 211 s each on 16 vCPUs (AMD EPYC).", "r²SCAN optical spectrum in VASP, 4 runs (100 to 103 atoms): 431 to 1,053 s each on 16 vCPUs (AMD EPYC, Intel Xeon).", "r²SCAN+rVV10 elastic constants in VASP, 4 runs (100 to 103 atoms): 671 to 1,084 s each on 16 vCPUs (AMD EPYC, Intel Xeon)."]}